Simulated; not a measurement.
{"material": "amorphous Ta₀.₆La₀.₄O₂.₁ on AlGaAs₂", "family": "amorphous insulators on silicon, germanium and other cubic channels", "design": {"channel": "AlGaAs2", "host": "Ta", "guest": "La", "share": 0.4, "nitrogen": 0}, "what": "one periodic stack of amorphous Ta₀.₆La₀.₄O₂.₁ and AlGaAs₂(001), with two interfaces", "formula": "Al24Ga24La16Ta24As40O96", "method": "A stack is periodic, with two abrupt interfaces on AlGaAs₂(001), and has no native oxide, interlayer, hydrogen or fixed charge. Both of the channel's faces end in Al and Ga. The insulator has just enough extra anions to take the electrons of the faces' cut bonds. The channel is an unstrained, ordered cell of eight atoms, and not a random alloy. The insulator was melted and quenched between the faces by the learned potential PET-MAD, with every mass set to 25 u, under restraints that keep the channel whole, its back bonds free of anions, the anions apart and the film unpolarised. Then r²SCAN relaxed it for up to about eight steps at one k-point, with the channel's inner planes held, and lined up the two sides by the potentials at their atoms. The insulator's edges are medians over 6 cells of the glass alone, which PET-MAD quenched and r²SCAN relaxed. They are from PBE0 with 1/ε∞ of exact exchange, in one snapshot of PET-MAD's zero-point and 300 K vibrations. The channel's edges are HSE06's at r²SCAN's lattice, with the valence edge raised as spin–orbit coupling raises r²SCAN's. The code is our DFT code, but for the channel's lattice and spin–orbit shift and the glass's ε∞, which are VASP's.", "check_against_measurements": {"summary": "This method failed its check, against internal photoemission from one group on 12 channels and photoemission from seven groups on silicon. Between channels, a change in the insulator's conduction edge over the channel's valence edge was 0.68 eV off (root mean square), where 0.5 was allowed and predicting no change gives 0.70. A change of insulator was 0.69 eV off for electrons, against 0.64, and 0.87 for holes, against 0.92. Without silica, both were about twice as far off as predicting no change. Against internal photoemission, the conduction edges of insulators other than silica lay 0.5 eV too low on silicon, on average, and 0.5 eV too high on germanium. Barriers for holes were 0.7 eV too high on average, and Al₂O₃'s and HfO₂'s on silicon 0.9 to 2.3 eV too high. Nine of the alloy channels weren't compared, SiGe among them. The channel's gap, which the barrier for electrons subtracts, is unchecked, as are the density, the permittivity and the bonds.", "properties": {}}, "caveats": ["The potential feels no long-range field, and it sets where the ions near the interface end up, and so the interface's dipole. Melting eight pairs again in r²SCAN moved their mean barriers by up to 0.7 eV, and the standard errors leave that out.", "A stack has a gap if r²SCAN gives it over 0.3 eV at its one k-point. The others are averaged in, and the mean is unsound if they are the majority.", "By our own rule, a cell is partly crystallised if its cations' strongest Bragg peak is over half a perfect crystal's. Glassy ones have 0.15 to 0.4 of it, and some lie between.", "The hybrid's gaps of these glasses can miss those of real films by about 2 eV either way. Silica's is 9.9 eV against a measured 8.9 (Afanas'ev and Stesmans, 2000)."], "this_stack": {"electron_barrier_ev": 1.036, "hole_barrier_ev": 3.094, "r2scan_gap_at_one_k_point_ev": 2.024}, "mean_of_all_stacks": {"electron_barrier_ev": 1.019, "hole_barrier_ev": 3.111, "percent_with_a_gap": 100.0}, "partly_crystallised": false, "strongest_bragg_peak_of_the_cations": 0.273, "mean_atom_of_the_channel_faces": {"bonds_to_insulator_anions": 1.938, "bonds_to_insulator_cations": 0.0, "bonds_along_the_face": 0.0, "share_with_under_four_bonds": 0.062}, "largest_force_left_ev_angstrom": 0.097, "quench_ps": 14.1, "structure_from_learned_potential": {"lattice_angstrom": [[11.347, 0.0, 0.0], [0.0, 11.347, 0.0], [0.0, 0.0, 33.067]], "sites_fractional": [["Al", 0.974, 0.9542, 0.4355], ["Ga", 0.273, 0.2808, 0.4265], ["Al", 0.9929, 0.5265, 0.4381], ["Ga", 0.2164, 0.7195, 0.4271], ["Al", 0.4666, 0.9939, 0.432], ["Ga", 0.7448, 0.2617, 0.4171], ["Al", 0.4803, 0.4678, 0.4224], ["Ga", 0.7598, 0.7561, 0.4299], ["As", 0.1098, 0.3811, 0.3923], ["As", 0.3774, 0.1329, 0.3841], ["As", 0.1154, 0.8698, 0.3859], ["As", 0.3684, 0.6206, 0.3858], ["As", 0.6162, 0.3736, 0.376], ["As", 0.8782, 0.1148, 0.3912], ["As", 0.6108, 0.8722, 0.3917], ["As", 0.8715, 0.6241, 0.3855], ["Al", 0.9999, 0.2492, 0.3459], ["Ga", 0.2485, 0.0001, 0.3443], ["Al", 0.996, 0.7465, 0.3422], ["Ga", 0.2406, 0.4954, 0.3446], ["Al", 0.4948, 0.2436, 0.3384], ["Ga", 0.7433, 0.9959, 0.3461], ["Al", 0.4956, 0.7481, 0.3444], ["Ga", 0.752, 0.5038, 0.3409], ["As", 0.1246, 0.125, 0.3003], ["As", 0.3754, 0.375, 0.3003], ["As", 0.1246, 0.625, 0.3003], ["As", 0.3754, 0.875, 0.3003], ["As", 0.6246, 0.125, 0.3003], ["As", 0.8754, 0.375, 0.3003], ["As", 0.6246, 0.625, 0.3003], ["As", 0.8754, 0.875, 0.3003], ["Al", 0.0, 0.0, 0.2574], ["Ga", 0.25, 0.25, 0.2574], ["Al", 0.0, 0.5, 0.2574], ["Ga", 0.25, 0.75, 0.2574], ["Al", 0.5, 0.0, 0.2574], ["Ga", 0.75, 0.25, 0.2574], ["Al", 0.5, 0.5, 0.2574], ["Ga", 0.75, 0.75, 0.2574], ["As", 0.1246, 0.375, 0.2145], ["As", 0.3754, 0.125, 0.2145], ["As", 0.1246, 0.875, 0.2145], ["As", 0.3754, 0.625, 0.2145], ["As", 0.6246, 0.375, 0.2145], ["As", 0.8754, 0.125, 0.2145], ["As", 0.6246, 0.875, 0.2145], ["As", 0.8754, 0.625, 0.2145], ["Al", 0.0, 0.25, 0.1716], ["Ga", 0.25, 0.0, 0.1716], ["Al", 0.0, 0.75, 0.1716], ["Ga", 0.25, 0.5, 0.1716], ["Al", 0.5, 0.25, 0.1716], ["Ga", 0.75, 0.0, 0.1716], ["Al", 0.5, 0.75, 0.1716], ["Ga", 0.75, 0.5, 0.1716], ["As", 0.1246, 0.125, 0.1287], ["As", 0.3754, 0.375, 0.1287], ["As", 0.1246, 0.625, 0.1287], ["As", 0.3754, 0.875, 0.1287], ["As", 0.6246, 0.125, 0.1287], ["As", 0.8754, 0.375, 0.1287], ["As", 0.6246, 0.625, 0.1287], ["As", 0.8754, 0.875, 0.1287], ["Al", 0.0014, 0.9984, 0.0848], ["Ga", 0.2597, 0.2424, 0.0851], ["Al", 0.0009, 0.4967, 0.0863], ["Ga", 0.25, 0.7542, 0.0854], ["Al", 0.4987, 0.9995, 0.0839], ["Ga", 0.7527, 0.2516, 0.086], ["Al", 0.5014, 0.496, 0.0867], ["Ga", 0.7528, 0.7516, 0.0868], ["As", 0.1319, 0.3697, 0.0465], ["As", 0.3812, 0.1222, 0.036], ["As", 0.1259, 0.8761, 0.0395], ["As", 0.3838, 0.6294, 0.0459], ["As", 0.6247, 0.3726, 0.043], ["As", 0.8861, 0.1354, 0.0431], ["As", 0.6319, 0.8756, 0.0431], ["As", 0.8804, 0.6296, 0.0445], ["Al", 0.0355, 0.237, 0.9995], ["Ga", 0.2338, 0.011, 0.9932], ["Al", 0.0259, 0.7232, 0.9994], ["Ga", 0.241, 0.5165, 0.0095], ["Al", 0.5328, 0.2327, 0.9948], ["Ga", 0.7443, 0.0228, 0.0051], ["Al", 0.528, 0.7291, 0.0021], ["Ga", 0.735, 0.5241, 0.0064], ["O", 0.9041, 0.5033, 0.7332], ["O", 0.2692, 0.727, 0.4805], ["O", 0.9849, 0.3277, 0.9608], ["O", 0.5186, 0.726, 0.8994], ["Ta", 0.7152, 0.5151, 0.752], ["La", 0.6984, 0.1209, 0.9095], ["La", 0.4117, 0.7487, 0.6076], ["Ta", 0.1901, 0.327, 0.664], ["O", 0.1105, 0.134, 0.7869], ["O", 0.1523, 0.2836, 0.5686], ["O", 0.5159, 0.0307, 0.4803], ["Ta", 0.3651, 0.8218, 0.9203], ["O", 0.5498, 0.3428, 0.6641], ["O", 0.1426, 0.45, 0.63], ["O", 0.6573, 0.7628, 0.6338], ["O", 0.4695, 0.0058, 0.588], ["Ta", 0.143, 0.6629, 0.5159], ["Ta", 0.4091, 0.0838, 0.8622], ["O", 0.5087, 0.5982, 0.58], ["O", 0.6722, 0.6022, 0.8596], ["O", 0.1195, 0.6075, 0.9877], ["O", 0.2728, 0.6191, 0.7828], ["O", 0.8815, 0.194, 0.7358], ["O", 0.0683, 0.9892, 0.4758], ["O", 0.9932, 0.9573, 0.893], ["Ta", 0.7539, 0.6268, 0.6235], ["O", 0.7184, 0.9178, 0.8947], ["O", 0.4457, 0.8121, 0.9687], ["O", 0.263, 0.0389, 0.7351], ["O", 0.9089, 0.9505, 0.7396], ["La", 0.4694, 0.651, 0.8117], ["O", 0.8865, 0.3238, 0.659], ["O", 0.076, 0.3228, 0.7107], ["O", 0.2502, 0.9577, 0.6459], ["O", 0.6008, 0.811, 0.8228], ["O", 0.6729, 0.2242, 0.6068], ["O", 0.0274, 0.7717, 0.526], ["O", 0.7337, 0.6763, 0.4794], ["O", 0.894, 0.1973, 0.9026], ["O", 0.1432, 0.4883, 0.5131], ["O", 0.7745, 0.654, 0.7757], ["O", 0.2495, 0.6644, 0.6378], ["La", 0.2602, 0.1128, 0.5951], ["O", 0.3132, 0.7647, 0.8442], ["O", 0.265, 0.9454, 0.9418], ["O", 0.1853, 0.3422, 0.9004], ["O", 0.9444, 0.4613, 0.8861], ["Ta", 0.0872, 0.6389, 0.6344], ["O", 0.0248, 0.6889, 0.7831], ["O", 0.9026, 0.636, 0.6471], ["O", 0.3342, 0.2896, 0.6361], ["O", 0.2354, 0.1811, 0.4699], ["O", 0.8592, 0.8691, 0.4535], ["Ta", 0.724, 0.4946, 0.484], ["O", 0.6397, 0.1303, 0.9783], ["O", 0.3483, 0.18, 0.9046], ["O", 0.4275, 0.1078, 0.6805], ["La", 0.8912, 0.5919, 0.8314], ["O", 0.0755, 0.5834, 0.5783], ["O", 0.3939, 0.0823, 0.804], ["O", 0.2332, 0.0461, 0.8544], ["O", 0.7761, 0.4142, 0.7934], ["O", 0.4851, 0.8824, 0.669], ["Ta", 0.8845, 0.8698, 0.9185], ["O", 0.2932, 0.4592, 0.9592], ["O", 0.3761, 0.3866, 0.4471], ["O", 0.3074, 0.0078, 0.5312], ["Ta", 0.2282, 0.0251, 0.4821], ["La", 0.6559, 0.9923, 0.6242], ["La", 0.9259, 0.7162, 0.7252], ["O", 0.707, 0.6306, 0.7], ["La", 0.4367, 0.605, 0.513], ["O", 0.0774, 0.0296, 0.5827], ["O", 0.2692, 0.695, 0.9213], ["O", 0.0914, 0.6349, 0.4533], ["Ta", 0.229, 0.0315, 0.7954], ["O", 0.0533, 0.8046, 0.6318], ["O", 0.8421, 0.9164, 0.5929], ["Ta", 0.7723, 0.0337, 0.7257], ["O", 0.5556, 0.1644, 0.8571], ["O", 0.14, 0.1758, 0.6543], ["O", 0.3478, 0.4322, 0.5572], ["O", 0.4205, 0.4412, 0.8822], ["O", 0.3214, 0.9447, 0.4451], ["O", 0.8376, 0.7442, 0.8803], ["O", 0.7077, 0.4633, 0.6274], ["O", 0.1265, 0.1307, 0.9758], ["Ta", 0.5819, 0.748, 0.6963], ["La", 0.8263, 0.8126, 0.5266], ["O", 0.2837, 0.8127, 0.7137], ["O", 0.5058, 0.732, 0.7448], ["Ta", 0.9097, 0.3481, 0.715], ["La", 0.2989, 0.6155, 0.7101], ["Ta", 0.1768, 0.7202, 0.8139], ["O", 0.4732, 0.6483, 0.6697], ["O", 0.9671, 0.7646, 0.9526], ["La", 0.1048, 0.1354, 0.9041], ["O", 0.4877, 0.3139, 0.9524], ["La", 0.0598, 0.0899, 0.7171], ["La", 0.1253, 0.5509, 0.9184], ["O", 0.6197, 0.6214, 0.9811], ["O", 0.5617, 0.4949, 0.7699], ["Ta", 0.8676, 0.3587, 0.92], ["O", 0.8248, 0.9774, 0.9583], ["O", 0.4751, 0.8032, 0.5317], ["O", 0.5001, 0.2561, 0.7454], ["O", 0.6622, 0.9555, 0.5462], ["Ta", 0.6575, 0.7716, 0.8714], ["O", 0.4541, 0.946, 0.8857], ["O", 0.094, 0.6452, 0.8562], ["O", 0.711, 0.3347, 0.8974], ["Ta", 0.7173, 0.2959, 0.6546], ["Ta", 0.3403, 0.9495, 0.691], ["Ta", 0.9832, 0.9491, 0.6176], ["O", 0.6918, 0.0789, 0.7705], ["La", 0.5979, 0.5039, 0.9186], ["Ta", 0.1853, 0.4387, 0.5659], ["O", 0.0928, 0.6139, 0.6918], ["Ta", 0.3441, 0.3488, 0.9192], ["O", 0.6948, 0.8994, 0.7026], ["O", 0.7886, 0.6554, 0.5714], ["O", 0.5722, 0.5326, 0.4579], ["Ta", 0.5044, 0.9611, 0.533], ["O", 0.7288, 0.3707, 0.7132], ["O", 0.7113, 0.1387, 0.68], ["O", 0.8926, 0.4964, 0.476], ["La", 0.5313, 0.4044, 0.5887], ["O", 0.3035, 0.3676, 0.7071], ["O", 0.9296, 0.0284, 0.6629], ["O", 0.7831, 0.4658, 0.9562], ["O", 0.2712, 0.6684, 0.5527], ["O", 0.6574, 0.4646, 0.5328], ["O", 0.726, 0.3359, 0.4641], ["La", 0.6295, 0.2597, 0.7966], ["O", 0.1612, 0.8815, 0.7927], ["Ta", 0.4373, 0.2648, 0.6953]]}, "structure_after_r2scan": {"lattice_angstrom": [[11.347, 0.0, 0.0], [0.0, 11.347, 0.0], [0.0, 0.0, 33.067]], "sites_fractional": [["Al", 0.9753, 0.9569, 0.4343], ["Ga", 0.2753, 0.2826, 0.4266], ["Al", 0.9963, 0.5294, 0.4381], ["Ga", 0.22, 0.7221, 0.4271], ["Al", 0.4665, 0.9963, 0.4309], ["Ga", 0.7459, 0.2614, 0.4166], ["Al", 0.4822, 0.4677, 0.4219], ["Ga", 0.7591, 0.7584, 0.4292], ["As", 0.1113, 0.3822, 0.3928], ["As", 0.3758, 0.1348, 0.3836], ["As", 0.1168, 0.8697, 0.3858], ["As", 0.3693, 0.6211, 0.386], ["As", 0.6176, 0.3733, 0.3755], ["As", 0.8787, 0.1159, 0.3907], ["As", 0.6106, 0.8734, 0.3913], ["As", 0.8717, 0.6251, 0.3857], ["Al", 0.0009, 0.2507, 0.3457], ["Ga", 0.2482, 0.9997, 0.3441], ["Al", 0.9966, 0.7469, 0.3421], ["Ga", 0.2415, 0.4958, 0.3445], ["Al", 0.4952, 0.244, 0.3382], ["Ga", 0.7437, 0.9964, 0.3455], ["Al", 0.496, 0.748, 0.3441], ["Ga", 0.7532, 0.5044, 0.3408], ["As", 0.1246, 0.125, 0.3003], ["As", 0.3754, 0.375, 0.3003], ["As", 0.1246, 0.625, 0.3003], ["As", 0.3754, 0.875, 0.3003], ["As", 0.6246, 0.125, 0.3003], ["As", 0.8754, 0.375, 0.3003], ["As", 0.6246, 0.625, 0.3003], ["As", 0.8754, 0.875, 0.3003], ["Al", 0.0, 0.0, 0.2574], ["Ga", 0.25, 0.25, 0.2574], ["Al", 0.0, 0.5, 0.2574], ["Ga", 0.25, 0.75, 0.2574], ["Al", 0.5, 0.0, 0.2574], ["Ga", 0.75, 0.25, 0.2574], ["Al", 0.5, 0.5, 0.2574], ["Ga", 0.75, 0.75, 0.2574], ["As", 0.1246, 0.375, 0.2145], ["As", 0.3754, 0.125, 0.2145], ["As", 0.1246, 0.875, 0.2145], ["As", 0.3754, 0.625, 0.2145], ["As", 0.6246, 0.375, 0.2145], ["As", 0.8754, 0.125, 0.2145], ["As", 0.6246, 0.875, 0.2145], ["As", 0.8754, 0.625, 0.2145], ["Al", 0.0, 0.25, 0.1716], ["Ga", 0.25, 0.0, 0.1716], ["Al", 0.0, 0.75, 0.1716], ["Ga", 0.25, 0.5, 0.1716], ["Al", 0.5, 0.25, 0.1716], ["Ga", 0.75, 0.0, 0.1716], ["Al", 0.5, 0.75, 0.1716], ["Ga", 0.75, 0.5, 0.1716], ["As", 0.1246, 0.125, 0.1287], ["As", 0.3754, 0.375, 0.1287], ["As", 0.1246, 0.625, 0.1287], ["As", 0.3754, 0.875, 0.1287], ["As", 0.6246, 0.125, 0.1287], ["As", 0.8754, 0.375, 0.1287], ["As", 0.6246, 0.625, 0.1287], ["As", 0.8754, 0.875, 0.1287], ["Al", 0.0031, 0.9977, 0.0847], ["Ga", 0.2616, 0.2395, 0.0856], ["Al", 0.0005, 0.4964, 0.0866], ["Ga", 0.2513, 0.7533, 0.0854], ["Al", 0.4996, 0.998, 0.0834], ["Ga", 0.7538, 0.2514, 0.0866], ["Al", 0.5014, 0.497, 0.0864], ["Ga", 0.7516, 0.7517, 0.087], ["As", 0.1328, 0.3675, 0.0483], ["As", 0.3815, 0.1202, 0.0355], ["As", 0.1274, 0.8741, 0.0394], ["As", 0.3859, 0.6318, 0.0451], ["As", 0.6277, 0.3732, 0.0439], ["As", 0.8894, 0.1378, 0.044], ["As", 0.6316, 0.8729, 0.0423], ["As", 0.8789, 0.6291, 0.0453], ["Al", 0.0398, 0.2377, 0.9998], ["Ga", 0.2357, 0.0056, 0.9918], ["Al", 0.0275, 0.7178, 0.0012], ["Ga", 0.2422, 0.5134, 0.0116], ["Al", 0.5378, 0.2319, 0.9969], ["Ga", 0.75, 0.0207, 0.0072], ["Al", 0.5267, 0.7298, 0.999], ["Ga", 0.7352, 0.5248, 0.006], ["O", 0.9091, 0.4852, 0.7429], ["O", 0.2756, 0.7252, 0.4805], ["O", 0.9914, 0.3337, 0.9621], ["O", 0.5174, 0.7173, 0.8954], ["Ta", 0.7047, 0.5027, 0.7514], ["La", 0.707, 0.1192, 0.913], ["La", 0.4146, 0.7402, 0.6078], ["Ta", 0.1882, 0.3288, 0.6625], ["O", 0.1305, 0.1426, 0.7836], ["O", 0.1567, 0.2795, 0.5653], ["O", 0.5199, 0.031, 0.4789], ["Ta", 0.3593, 0.8132, 0.9166], ["O", 0.5595, 0.3378, 0.6582], ["O", 0.1317, 0.4428, 0.6264], ["O", 0.6609, 0.754, 0.6301], ["O", 0.4799, 0.0334, 0.5845], ["Ta", 0.1468, 0.6626, 0.5158], ["Ta", 0.4152, 0.084, 0.8666], ["O", 0.5133, 0.5926, 0.5798], ["O", 0.686, 0.6042, 0.8609], ["O", 0.1181, 0.6, 0.9899], ["O", 0.2869, 0.6417, 0.7848], ["O", 0.891, 0.1872, 0.7336], ["O", 0.0683, 0.9917, 0.4748], ["O", 0.9986, 0.9563, 0.8942], ["Ta", 0.7614, 0.6235, 0.6188], ["O", 0.7205, 0.9095, 0.904], ["O", 0.4512, 0.8114, 0.9639], ["O", 0.2813, 0.0341, 0.7345], ["O", 0.9248, 0.94, 0.7353], ["La", 0.4907, 0.6813, 0.8054], ["O", 0.8977, 0.323, 0.6571], ["O", 0.0816, 0.3209, 0.7099], ["O", 0.2607, 0.9571, 0.6439], ["O", 0.6244, 0.8254, 0.8259], ["O", 0.688, 0.2224, 0.6019], ["O", 0.0348, 0.7751, 0.526], ["O", 0.732, 0.6806, 0.479], ["O", 0.9012, 0.1963, 0.9056], ["O", 0.1445, 0.4877, 0.5116], ["O", 0.7732, 0.6361, 0.7771], ["O", 0.255, 0.6466, 0.6378], ["La", 0.2677, 0.1143, 0.5937], ["O", 0.3106, 0.7806, 0.8526], ["O", 0.2609, 0.9392, 0.9396], ["O", 0.1904, 0.3348, 0.9015], ["O", 0.9465, 0.458, 0.8846], ["Ta", 0.091, 0.6322, 0.6335], ["O", 0.0331, 0.7018, 0.7854], ["O", 0.9075, 0.6306, 0.645], ["O", 0.3355, 0.2962, 0.6335], ["O", 0.2393, 0.1804, 0.4695], ["O", 0.8605, 0.8712, 0.4523], ["Ta", 0.7274, 0.4976, 0.4831], ["O", 0.6449, 0.129, 0.9807], ["O", 0.3564, 0.1719, 0.9111], ["O", 0.4315, 0.1121, 0.678], ["La", 0.8978, 0.5999, 0.8333], ["O", 0.0822, 0.5859, 0.5764], ["O", 0.4127, 0.0924, 0.8059], ["O", 0.2442, 0.0574, 0.8535], ["O", 0.7232, 0.3889, 0.7914], ["O", 0.4969, 0.8854, 0.6635], ["Ta", 0.8929, 0.8691, 0.9216], ["O", 0.2917, 0.4509, 0.9621], ["O", 0.3796, 0.3866, 0.4474], ["O", 0.3115, 0.0083, 0.5302], ["Ta", 0.2287, 0.0252, 0.4815], ["La", 0.6652, 0.9979, 0.6194], ["La", 0.9275, 0.7021, 0.726], ["O", 0.7176, 0.6341, 0.7002], ["La", 0.4432, 0.6108, 0.5117], ["O", 0.0854, 0.0267, 0.5821], ["O", 0.2711, 0.6834, 0.9255], ["O", 0.0938, 0.639, 0.4536], ["Ta", 0.2483, 0.0409, 0.794], ["O", 0.0631, 0.7988, 0.6315], ["O", 0.8521, 0.915, 0.5921], ["Ta", 0.7919, 0.0255, 0.718], ["O", 0.5644, 0.1608, 0.8611], ["O", 0.1499, 0.1733, 0.6542], ["O", 0.3502, 0.431, 0.5549], ["O", 0.4232, 0.4337, 0.8853], ["O", 0.3224, 0.9457, 0.4446], ["O", 0.8463, 0.7492, 0.8809], ["O", 0.7167, 0.4607, 0.6229], ["O", 0.1297, 0.1295, 0.9766], ["Ta", 0.5967, 0.7517, 0.6931], ["La", 0.8329, 0.8164, 0.5244], ["O", 0.2937, 0.8104, 0.7092], ["O", 0.5294, 0.7771, 0.7429], ["Ta", 0.9136, 0.3428, 0.7145], ["La", 0.304, 0.6113, 0.7108], ["Ta", 0.1833, 0.7299, 0.8169], ["O", 0.4783, 0.6503, 0.6726], ["O", 0.9723, 0.7582, 0.954], ["La", 0.1103, 0.1315, 0.9051], ["O", 0.4933, 0.3163, 0.9555], ["La", 0.0755, 0.0868, 0.7167], ["La", 0.127, 0.5414, 0.9205], ["O", 0.6187, 0.6187, 0.9801], ["O", 0.5457, 0.533, 0.7587], ["Ta", 0.8727, 0.3598, 0.9212], ["O", 0.8414, 0.9777, 0.9624], ["O", 0.4746, 0.8083, 0.5351], ["O", 0.5, 0.2718, 0.7403], ["O", 0.6664, 0.9529, 0.5447], ["Ta", 0.6647, 0.7714, 0.8749], ["O", 0.4636, 0.9454, 0.8874], ["O", 0.1026, 0.6444, 0.8577], ["O", 0.7149, 0.329, 0.9022], ["Ta", 0.7305, 0.2964, 0.6494], ["Ta", 0.3546, 0.9476, 0.6881], ["Ta", 0.9938, 0.9448, 0.6169], ["O", 0.6995, 0.0541, 0.7617], ["La", 0.6001, 0.4996, 0.9173], ["Ta", 0.1878, 0.435, 0.5637], ["O", 0.0946, 0.6038, 0.6917], ["Ta", 0.3479, 0.3431, 0.9226], ["O", 0.7154, 0.8962, 0.6926], ["O", 0.801, 0.6529, 0.5673], ["O", 0.5749, 0.5339, 0.457], ["Ta", 0.5073, 0.9661, 0.532], ["O", 0.7375, 0.3758, 0.7079], ["O", 0.7257, 0.1394, 0.6754], ["O", 0.896, 0.5026, 0.4764], ["La", 0.5358, 0.3969, 0.5847], ["O", 0.3063, 0.3769, 0.7029], ["O", 0.9411, 0.0265, 0.6622], ["O", 0.7915, 0.471, 0.9565], ["O", 0.2772, 0.6676, 0.5522], ["O", 0.6603, 0.4652, 0.5316], ["O", 0.7314, 0.34, 0.4628], ["La", 0.6112, 0.211, 0.793], ["O", 0.1791, 0.8912, 0.7949], ["Ta", 0.4401, 0.2715, 0.6894]]}, "definitions": "The barrier for holes is the channel's valence edge less the insulator's, and that for electrons is the insulator's conduction edge less the channel's. By our own rule, the glass's valence edge passes over one filled level for every 20 anions, which in oxides usually puts it 0.2 to 0.7 eV under the highest, and with nitrogen can put it further. Its conduction edge passes over up to as many empty levels that are spread over fewer than ten atoms.", "run_times": ["r²SCAN and HSE06 on the channel's crystal in our DFT code (8 atoms): 41 s on 16 vCPUs (AMD EPYC).", "melt, quench and vibrations of the glass with PET-MAD, 6 runs (93 atoms): 1,301 to 1,402 s each on 4 vCPUs (AMD EPYC).", "r²SCAN relaxation of the glass in our DFT code, 6 runs (93 atoms): 274 to 782 s each on 16 vCPUs (AMD EPYC, Intel Xeon).", "levels of the glass in our DFT code, once with HSE06 and twice with dielectric-dependent PBE0, 6 runs (93 atoms): 253 to 1,895 s each on 16 vCPUs (AMD EPYC, Intel Xeon).", "melt and quench of the insulator on the channel with PET-MAD, 10 runs (224 atoms): 870 to 2,498 s each on 16 vCPUs (AMD EPYC, Intel Xeon).", "r²SCAN relaxation of the stack in our DFT code, 10 runs (224 atoms): 222 to 834 s each on 16 vCPUs (AMD EPYC, Intel Xeon)."]}